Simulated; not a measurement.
{"formula": "PbCo2(HPO3)3", "space_group": "Cm", "property": "infrared spectrum", "method": {"name": "r²SCAN+U (U = 2.3 eV on Co), from the harmonic vibrations at Γ and the Born charges, with those charges from Berry phases, and with the electronic permittivity in HSE06", "program": "dft", "known_error": "In our tests of r²SCAN on 200 measured infrared and Raman lines of 41 crystals, half of the frequencies were within 1.6% and nine in ten within 7%, soft ones worst, but no intensity was compared with a measurement; none of those tests was on a magnet."}, "notes": ["In our tests HSE06's electronic permittivity was 5% below the measured one in MnO, and 7 to 25% below PBEsol+U's in four oxides.", "By symmetry, the optical modes are 31A′ + 20A″, seen in both Raman and infrared spectra.", "Only a few kinds of bond are examined in naming a mode's motion, so it may also stretch others.", "The lines are at their harmonic, transverse frequencies. Stability away from Γ wasn't calculated. Intensities are areas, averaged over directions and for a mole of the formula as it's written. A relative one has the largest as 100. Brackets give the direction of the field that is absorbed. Only the main shares of the kinetic energy are given.", "Harmonic stretches of bonds to H lie several per cent above the real ones.", "r²SCAN can greatly overstate the polar distortion of a salt of Pb or Bi, and the frequencies and the static permittivity may then be well off.", "The values leave out spin–orbit coupling.", "The remaining notes are on the crystal's structure and ground state.", "In our tests on oxides, the gap in r²SCAN with a U missed measured ones by 0.5 eV on average, and was about as often too wide as too narrow.", "r²SCAN+U can choose the wrong magnetic order, or give one to a crystal that really has none.", "With a U, an order of the d orbitals can distort a crystal far more than it really does."], "caution": "The crystal's structure or ground state is in some doubt; see the notes after the results.", "values": {"infrared_active_lines": 51, "strongest_line_cm-1": 1020, "its_intensity_km_per_mol": 2326, "total_intensity_km_per_mol": 11058, "highest_polar_longitudinal_frequency_cm-1": 2553, "lines": [{"frequency_cm-1": 42, "symmetry": "A″ (∥ b)", "relative_intensity": 3, "raman_active": true, "kinetic_energy": "Pb 46%, O 36%"}, {"frequency_cm-1": 46, "symmetry": "A″ (∥ b)", "relative_intensity": 1, "raman_active": true, "kinetic_energy": "O 82%", "motion": "turns HPO₃ groups"}, {"frequency_cm-1": 48, "symmetry": "A′ (⊥ b)", "relative_intensity": 4, "raman_active": true, "kinetic_energy": "Pb 61%, O 16%"}, {"frequency_cm-1": 79, "symmetry": "A″ (∥ b)", "relative_intensity": 0, "raman_active": true, "kinetic_energy": "O 40%, Co 37%, P 20%", "motion": "shifts HPO₃ groups"}, {"frequency_cm-1": 79, "symmetry": "A′ (⊥ b)", "relative_intensity": 0, "raman_active": true, "kinetic_energy": "Co 43%, O 37%, P 19%"}, {"frequency_cm-1": 97, "symmetry": "A″ (∥ b)", "relative_intensity": 0, "raman_active": true, "kinetic_energy": "O 100%", "motion": "turns HPO₃ groups"}, {"frequency_cm-1": 117, "symmetry": "A′ (⊥ b)", "relative_intensity": 4, "raman_active": true, "kinetic_energy": "Pb 55%, O 21%"}, {"frequency_cm-1": 152, "symmetry": "A″ (∥ b)", "relative_intensity": 1, "raman_active": true, "kinetic_energy": "O 81%"}, {"frequency_cm-1": 153, "symmetry": "A″ (∥ b)", "relative_intensity": 0, "raman_active": true, "kinetic_energy": "O 88%", "motion": "turns HPO₃ groups"}, {"frequency_cm-1": 160, "symmetry": "A′ (⊥ b)", "relative_intensity": 2, "raman_active": true, "kinetic_energy": "O 61%, P 26%", "motion": "shifts HPO₃ groups"}, {"frequency_cm-1": 184, "symmetry": "A′ (⊥ b)", "relative_intensity": 0, "raman_active": true, "kinetic_energy": "O 53%, Co 23%, P 20%"}, {"frequency_cm-1": 190, "symmetry": "A′ (⊥ b)", "relative_intensity": 2, "raman_active": true, "kinetic_energy": "O 39%, P 29%, Co 26%", "motion": "shifts HPO₃ groups"}, {"frequency_cm-1": 190, "symmetry": "A″ (∥ b)", "relative_intensity": 0, "raman_active": true, "kinetic_energy": "O 57%, Co 21%, P 17%"}, {"frequency_cm-1": 207, "symmetry": "A″ (∥ b)", "relative_intensity": 5, "raman_active": true, "kinetic_energy": "O 78%", "motion": "turns HPO₃ groups"}, {"frequency_cm-1": 213, "symmetry": "A′ (⊥ b)", "relative_intensity": 13, "raman_active": true, "kinetic_energy": "O 48%, Co 41%"}, {"frequency_cm-1": 227, "symmetry": "A″ (∥ b)", "relative_intensity": 5, "raman_active": true, "kinetic_energy": "Co 46%, O 41%"}, {"frequency_cm-1": 227, "symmetry": "A′ (⊥ b)", "relative_intensity": 3, "raman_active": true, "kinetic_energy": "O 54%, Co 23%, P 21%"}, {"frequency_cm-1": 228, "symmetry": "A′ (⊥ b)", "relative_intensity": 5, "raman_active": true, "kinetic_energy": "O 52%, Co 25%, P 21%"}, {"frequency_cm-1": 259, "symmetry": "A′ (⊥ b)", "relative_intensity": 10, "raman_active": true, "kinetic_energy": "O 63%, Co 24%", "motion": "stretches Co–O"}, {"frequency_cm-1": 263, "symmetry": "A′ (⊥ b)", "relative_intensity": 8, "raman_active": true, "kinetic_energy": "O 43%, Co 33%, P 21%", "motion": "stretches Co–O"}, {"frequency_cm-1": 266, "symmetry": "A″ (∥ b)", "relative_intensity": 23, "raman_active": true, "kinetic_energy": "O 65%, Co 32%", "motion": "stretches Co–O"}, {"frequency_cm-1": 266, "symmetry": "A′ (⊥ b)", "relative_intensity": 1, "raman_active": true, "kinetic_energy": "O 74%", "motion": "turns HPO₃ groups"}, {"frequency_cm-1": 277, "symmetry": "A″ (∥ b)", "relative_intensity": 0, "raman_active": true, "kinetic_energy": "O 85%", "motion": "turns HPO₃ groups"}, {"frequency_cm-1": 287, "symmetry": "A′ (⊥ b)", "relative_intensity": 0, "raman_active": true, "kinetic_energy": "Co 63%, P 25%"}, {"frequency_cm-1": 441, "symmetry": "A″ (∥ b)", "relative_intensity": 0, "raman_active": true, "kinetic_energy": "O 81%, P 17%", "motion": "bends HPO₃ groups"}, {"frequency_cm-1": 446, "symmetry": "A′ (⊥ b)", "relative_intensity": 0, "raman_active": true, "kinetic_energy": "O 82%, P 16%", "motion": "bends HPO₃ groups"}, {"frequency_cm-1": 452, "symmetry": "A″ (∥ b)", "relative_intensity": 1, "raman_active": true, "kinetic_energy": "O 80%, P 17%", "motion": "bends HPO₃ groups"}, {"frequency_cm-1": 453, "symmetry": "A′ (⊥ b)", "relative_intensity": 1, "raman_active": true, "kinetic_energy": "O 81%, P 16%", "motion": "bends HPO₃ groups"}, {"frequency_cm-1": 471, "symmetry": "A″ (∥ b)", "relative_intensity": 2, "raman_active": true, "kinetic_energy": "O 77%, P 18%", "motion": "bends HPO₃ groups"}, {"frequency_cm-1": 472, "symmetry": "A′ (⊥ b)", "relative_intensity": 3, "raman_active": true, "kinetic_energy": "O 79%, P 18%", "motion": "bends HPO₃ groups"}, {"frequency_cm-1": 589, "symmetry": "A′ (⊥ b)", "relative_intensity": 38, "raman_active": true, "kinetic_energy": "O 56%, P 40%", "motion": "bends HPO₃ groups"}, {"frequency_cm-1": 604, "symmetry": "A′ (⊥ b)", "relative_intensity": 0, "raman_active": true, "kinetic_energy": "O 67%, P 32%", "motion": "bends HPO₃ groups"}, {"frequency_cm-1": 645, "symmetry": "A′ (⊥ b)", "relative_intensity": 0, "raman_active": true, "kinetic_energy": "O 63%, P 32%", "motion": "bends HPO₃ groups"}, {"frequency_cm-1": 990, "symmetry": "A′ (⊥ b)", "relative_intensity": 17, "raman_active": true, "kinetic_energy": "O 90%", "motion": "stretches P–O symmetrically"}, {"frequency_cm-1": 999, "symmetry": "A″ (∥ b)", "relative_intensity": 0, "raman_active": true, "kinetic_energy": "H 36%, P 36%, O 29%", "motion": "stretches P–O antisymmetrically"}, {"frequency_cm-1": 999, "symmetry": "A′ (⊥ b)", "relative_intensity": 2, "raman_active": true, "kinetic_energy": "O 86%", "motion": "stretches P–O symmetrically"}, {"frequency_cm-1": 1003, "symmetry": "A″ (∥ b)", "relative_intensity": 0, "raman_active": true, "kinetic_energy": "H 73%", "motion": "bends HPO₃ groups"}, {"frequency_cm-1": 1011, "symmetry": "A′ (⊥ b)", "relative_intensity": 0, "raman_active": true, "kinetic_energy": "H 72%, O 22%", "motion": "bends HPO₃ groups"}, {"frequency_cm-1": 1013, "symmetry": "A′ (⊥ b)", "relative_intensity": 0, "raman_active": true, "kinetic_energy": "O 68%, H 21%", "motion": "stretches P–O symmetrically"}, {"frequency_cm-1": 1020, "symmetry": "A″ (∥ b)", "relative_intensity": 100, "raman_active": true, "kinetic_energy": "P 40%, O 32%, H 29%", "motion": "stretches P–O antisymmetrically"}, {"frequency_cm-1": 1028, "symmetry": "A′ (⊥ b)", "relative_intensity": 13, "raman_active": true, "kinetic_energy": "P 36%, H 35%, O 29%", "motion": "stretches P–O antisymmetrically"}, {"frequency_cm-1": 1037, "symmetry": "A′ (⊥ b)", "relative_intensity": 80, "raman_active": true, "kinetic_energy": "P 38%, H 31%, O 30%", "motion": "stretches P–O antisymmetrically"}, {"frequency_cm-1": 1054, "symmetry": "A″ (∥ b)", "relative_intensity": 41, "raman_active": true, "kinetic_energy": "O 52%, P 37%", "motion": "stretches P–O antisymmetrically"}, {"frequency_cm-1": 1055, "symmetry": "A″ (∥ b)", "relative_intensity": 5, "raman_active": true, "kinetic_energy": "H 60%, O 33%", "motion": "bends HPO₃ groups"}, {"frequency_cm-1": 1059, "symmetry": "A″ (∥ b)", "relative_intensity": 12, "raman_active": true, "kinetic_energy": "H 68%, O 27%", "motion": "bends HPO₃ groups"}, {"frequency_cm-1": 1064, "symmetry": "A′ (⊥ b)", "relative_intensity": 23, "raman_active": true, "kinetic_energy": "H 50%, O 39%"}, {"frequency_cm-1": 1067, "symmetry": "A′ (⊥ b)", "relative_intensity": 0, "raman_active": true, "kinetic_energy": "H 54%, O 33%", "motion": "bends HPO₃ groups"}, {"frequency_cm-1": 1070, "symmetry": "A′ (⊥ b)", "relative_intensity": 37, "raman_active": true, "kinetic_energy": "O 52%, P 34%", "motion": "stretches P–O antisymmetrically"}, {"frequency_cm-1": 2512, "symmetry": "A′ (⊥ b)", "relative_intensity": 4, "raman_active": true, "kinetic_energy": "H 97%", "motion": "stretches P–H"}, {"frequency_cm-1": 2517, "symmetry": "A′ (⊥ b)", "relative_intensity": 2, "raman_active": true, "kinetic_energy": "H 97%", "motion": "stretches P–H"}, {"frequency_cm-1": 2551, "symmetry": "A′ (⊥ b)", "relative_intensity": 4, "raman_active": true, "kinetic_energy": "H 97%", "motion": "stretches P–H"}]}, "structure": {"cell": {"a": 9.234, "b": 5.329, "c": 9.027, "beta": 110.12}, "sites": [["Pb", "2a", 0, 0, 0], ["Co", "2a", 0.1275, 0, 0.3847], ["Co", "2a", 0.2406, 0, 0.7239], ["H", "2a", 0.4787, 0, 0.436], ["H", "2a", 0.5508, 0, 0.6505], ["H", "2a", 0.7778, 0, 0.3373], ["P", "2a", 0.4241, 0, 0.2713], ["P", "2a", 0.6064, 0, 0.8148], ["P", "2a", 0.8325, 0, 0.5021], ["O", "2a", 0.0087, 0, 0.5531], ["O", "2a", 0.2484, 0, 0.2227], ["O", "2a", 0.4686, 0, 0.8719], ["O", "4b", 0.205, 0.2645, 0.8712], ["O", "4b", 0.2681, 0.2604, 0.5511], ["O", "4b", 0.4892, 0.2399, 0.2245]], "relaxed_in": "r²SCAN+U (U = 2.3 eV on Co)", "starting_structure": "a measured one from the Crystallography Open Database"}, "ground_state": {"method": "r²SCAN+U", "program": "dft", "energy_above_hull_meV_per_atom": 14, "magnetic_order": "antiferromagnetic"}, "notes_on_the_results": {"notes": ["The Born charges, as means over directions and each element's atoms, are 3.40 for Pb, 2.37 for Co, −0.24 for H, 3.12 for P and −1.87 for O. A line's dipole needn't follow from the mean Born charges, since their principal values run from 1.67 to 4.18 for P and from −3.37 to −1.03 for O.", "The remaining notes are on the crystal's structure and ground state.", "The crystal's structure is within 0.1 Å of space group R3m.", "The crystal's relaxation began in space group R3m with 18 atoms in the primitive cell, and didn't keep that symmetry.", "The lowest calculated mixture of competing phases rests on the fitted energy of Co, with which that metal's compounds are usually off by 0.1 eV for each of its atoms, and seldom by over 0.3. Alloys and other metal-rich compounds of Co are left out in r²SCAN+U, and one of them might lower the mixture."]}, "run_times": {"this_property": ["r²SCAN+U finite-difference Γ-point phonons with their ground state (36 atoms, 24 k-points, spin-polarised): 35 min on 16 vCPUs (AMD EPYC).", "r²SCAN+U single point with Berry-phase polarisation, 67 runs (36 atoms, 75 k-points, spin-polarised): 33 s to 1.8 min each on 16 vCPUs (AMD EPYC), summing to 77 min.", "HSE06 single point (36 atoms, 9 k-points, spin-polarised): 4.7 min on 16 vCPUs (AMD EPYC).", "HSE06 DFPT permittivity and Born charges with their ground state (36 atoms, 9 k-points, further k-points of its own for the field's response, spin-polarised): 3.7 min on 32 vCPUs (AMD EPYC).", "Together these used 33 vCPU-hours."]}}